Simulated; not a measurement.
{"formula": "YFe2Al10", "space_group": "Cmcm", "property": "dilute substitutional solute", "of": {"solute": "Co"}, "method": {"name": "r²SCAN supercell, relaxed in a fixed cell and corrected for its strain", "program": "dft", "known_error": "In pure non-magnetic metals, plain r²SCAN missed 22 measured heats of solution by 0.13 eV on average and up to 0.5, 32 changes of volume by 0.6 Å³ and up to 3.8, with transition metals' the worst, and 18 bindings with a vacancy by 0.07 eV and up to 0.2, and all three heats at saturation were 0.3 to 0.7 eV too high; no compound was checked; no magnet was checked in this functional."}, "notes": ["One atom of Co took the place of one of Fe or Al or Y in an antiferromagnetic supercell of 104 atoms that repeats every 12.6 Å, and the atoms were relaxed in the fixed cell. Each of seven unlike sites was calculated.", "An element's sites are numbered in the order in which the structure lists them."], "caution": "The crystal's structure or ground state is in some doubt; see the notes after the results.", "values": {"replaces": "Fe", "heat_of_solution_from_its_element_eV": -1.63, "chemical_potential_of_the_replaced_atom_for_that_heat_from_its_element_eV": -1.04, "heat_of_solution_at_saturation_eV": -0.13, "change_of_volume_Å3_per_solute_atom": -2.0}, "structure": {"cell": {"a": 8.882, "b": 10.086, "c": 8.914}, "sites": [["Y", "4c", 0, 0.1251, 0.25], ["Fe", "8d", 0.25, 0.25, 0], ["Al", "8e", 0.2275, 0, 0], ["Al", "8f", 0, 0.1596, 0.5973], ["Al", "8f", 0, 0.3755, 0.0506], ["Al", "8g", 0.1506, 0.6288, 0.25], ["Al", "8g", 0.228, 0.3603, 0.25]], "relaxed_in": "r²SCAN", "starting_structure": "a calculated one from the Materials Project"}, "ground_state": {"method": "r²SCAN", "program": "dft", "energy_above_hull_meV_per_atom": 0, "magnetic_order": "antiferromagnetic"}, "notes_on_the_results": {"notes": ["Its heat of solution on Fe is −1.63 eV, counted from ferromagnetic fcc Co (space group Fm-3m, lower in r²SCAN than its usual form), so dissolving it gives off heat. That is for the growth of the host that favours the solute most, with a chemical potential, counted from the element at 0 K, of −1.04 eV for Fe, in equilibrium with elemental Al and solid YAl₃ from the Materials Project. The heat would be −0.31 eV on Al5, −0.22 eV on Al1, 0.07 eV on Al2, 0.18 eV on Al4, 0.24 eV on Al3 and 1.39 eV on Y, in the growth that favours each. So those differences needn't be site preferences. The Co prefers the site of Fe to that of Al5 by 1.43 eV where the host is grown poorest in Fe, the site of Fe to that of Al5 by 0.93 eV where it is poorest in Al, and the site of Fe to that of Al5 by 1.33 eV where it is poorest in Y. At saturation the heat on Fe is −0.13 eV, with chemical potentials, counted from the elements at 0 K, of −1.28 eV for Co and −0.82 eV for Fe, in equilibrium with solid YAl₃ from the Materials Project, solid Co₂Al₉ from the Materials Project and solid CoAl₃ (structure by analogy). That heat depends on how stable solid CoAl₃ really is, for which only a predicted structure was used. With little or no cost even then, it may dissolve far beyond the dilute limit, or form a compound that isn't listed. r²SCAN puts the magnetic metal Co too low in energy beside many of its compounds, so a heat that is counted from it may be some tenths of an eV too high, above all where the solute loses its moment.", "With the Co on Fe, relaxing moves the nearest atoms: 10 Al by 0.01 Å outwards. The Co stays on the site, and as nearest neighbours has 10 Al at 2.50 to 2.71 Å. By the cell's stress and the host's bulk modulus, each atom of Co would shrink the crystal by 2.0 Å³, or 13% of a mean atom's volume. The Co itself has next to no moment. The cell has a net moment of 0.10 μB.", "On Al5 the Co would change the volume by −4.7 Å³, has a moment of 0.87 μB, and has 8 Al at 2.46 to 2.59 Å and 2 Fe at 2.54 to 2.71 Å. On Al1 it would change the volume by −4.1 Å³, has a moment of 1.50 μB, and has 2 Fe at 2.54 Å and 8 Al at 2.57 to 2.70 Å. On Al2 it would change the volume by −3.4 Å³, has a moment of 1.33 μB, and has 8 Al at 2.45 to 2.82 Å and 2 Fe at 2.51 to 2.77 Å. On Al4 it would change the volume by −5.4 Å³, has a moment of 1.25 μB, and has 9 Al at 2.49 to 2.96 Å and 2 Fe at 2.93 Å. On Y it would change the volume by −4.0 Å³, ends 0.90 Å off the site, has a moment of 1.46 μB, and has 4 Al at 2.46 to 2.49 Å.", "No site between the atoms was calculated. Each cell was relaxed again after the Co had been pushed 0.3 Å off its place, so that no symmetry could hold it. That gained no more than 0.02 eV. A lower form may still have been missed. Zero-point motion and the entropy of vibrations are left out.", "The remaining notes are on the crystal's structure and ground state.", "Only some starts reach its moments, and DFT often gives such a metal moments that the real one lacks, so this one's may not be real."]}, "run_times": {"this_property": ["Choice of a supercell: 2 s on 16 vCPUs (AMD EPYC).", "r²SCAN single point, 20 runs (spin-polarised): from 1.8 min (104 atoms, 16 k-points) to 16 min (104 atoms, 5×5×5 k-mesh) on 16 vCPUs (AMD EPYC), summing to 92 min.", "r²SCAN single point, 4 runs (104 atoms, 5×5×5 k-mesh, spin-polarised): 11 to 13 min each on 32 vCPUs (AMD EPYC), summing to 47 min.", "r²SCAN relaxation in a fixed cell, 21 runs (104 atoms, 16 k-points, spin-polarised): from 2.6 min (4 steps) to 7.3 min (8 steps) on 16 vCPUs (AMD EPYC), summing to 96 min.", "Together these used 75 vCPU-hours.", "Its runs, timed or not, include those on the perfect crystal, but not any shared ones behind its elements' energies and its competing phases."]}}